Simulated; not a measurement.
{"formula": "ScHfPt6", "space_group": "P4/mmm", "property": "relaxed structure and formation energy", "method": {"name": "r²SCAN", "program": "our DFT code", "known_error": "On alloys and other crystals with few anions or none in our tests, it missed measured formation enthalpies by 0.05 eV per atom and volumes by 1.5% on average. Its competing phases and elements may have used any of our builds. Put on one zero, their energies agreed within 0.13 meV per atom in nine of ten, but about one magnetic run in fifty ended in another state."}, "notes": ["A learned potential took the relaxation's first steps, and DFT finished it. No distortion of lower symmetry was looked for, except any that an order of spins or orbitals brings, so the crystal may be unstable against one.", "The values with spin–orbit coupling rest on a further run, with no atom moved. All the others leave it out. In our tests on six compounds, our DFT code and VASP differed by 0.01 eV per atom on average in the coupling's effect on the formation energy.", "The hull is built from a list of measured and predicted phases of these elements, in the same method. Most of those were relaxed by a learned potential and then loosely by DFT, which in a few left the potential's cell as it was.", "In our tests the cohesive energies of 22 transition metals missed by 0.4 eV per atom on average, and a compound carries its elements' errors in proportion.", "The states at the Fermi level are averaged over about 0.1 eV.", "A label such as Pt1 counts that element's sites, in the structure's order.", "The formation energy is relative to hcp Sc (ferromagnetic in r²SCAN, unlike the real metal; the moments lower that metal by about 40 meV per Sc atom), hcp Hf and fcc Pt.", "Our list of phases has no other structure of this formula, so none was compared."], "structure": {"cell": {"a": 3.994, "c": 7.975}, "sites": [["Sc", "1a", 0, 0, 0], ["Hf", "1b", 0, 0, 0.5], ["Pt", "1c", 0.5, 0.5, 0], ["Pt", "1d", 0.5, 0.5, 0.5], ["Pt", "4i", 0, 0.5, 0.2508]], "relaxed_in": "r²SCAN", "before_relaxation": {"source": "a calculated one from the Alexandria database", "space_group": "P4/mmm", "cell": {"a": 4.022, "c": 8.034}, "sites": [["Sc", "1a", 0, 0, 0], ["Hf", "1b", 0, 0, 0.5], ["Pt", "1c", 0.5, 0.5, 0], ["Pt", "1d", 0.5, 0.5, 0.5], ["Pt", "4i", 0, 0.5, 0.2512]]}}, "values": {"formation_energy_eV_per_atom": -1.152, "energy_above_hull_meV_per_atom": 0, "cohesive_energy_eV_per_atom": 6.71, "band_gap_eV": 0.0, "states_at_fermi_level_per_eV_per_atom": 0.43, "unenhanced_sommerfeld_coefficient_mJ_per_K2_per_mol_of_atoms": 1.02, "density_g_per_cm3": 18.19, "volume_Å3_per_atom": 15.9, "magnetic_order": "none", "formation_energy_with_spin_orbit_eV_per_atom": -1.122, "band_gap_with_spin_orbit_eV": 0.0, "states_at_fermi_level_with_spin_orbit_per_eV_per_atom": 0.48, "dimensions_of_bonding": 3, "is_polar": false, "nearest_neighbours_Å": {"Hf–Pt": 2.82, "Pt–Pt": 2.82, "Sc–Pt": 2.82}, "neighbours": {"Sc": "12 Pt (4 at 2.82 and 8 at 2.83 Å) [cuboctahedron]", "Hf": "12 Pt at 2.82 Å [cuboctahedron]", "Pt1": "4 Sc at 2.82 Å and 8 Pt at 2.83 Å [cuboctahedron]", "Pt2": "8 Pt at 2.82 Å and 4 Hf at 2.82 Å [cuboctahedron]", "Pt3": "2 Hf at 2.82 Å, 8 Pt (6 at 2.82 and 2 at 2.83 Å) and 2 Sc at 2.83 Å [cuboctahedron]"}, "shortest_distances_of_other_pairs_Å": {"Sc–Hf": 3.99, "Sc–Sc": 3.99, "Hf–Hf": 3.99}, "lowest_mixture_of_other_formulas": [{"formula": "Sc2HfPt9", "space_group": "P4/mmm", "share_of_atoms": 0.5, "formation_energy_eV_per_atom": -1.141, "structure_is_from": "Alexandria"}, {"formula": "ScHf2Pt9", "space_group": "P4/mmm", "share_of_atoms": 0.5, "formation_energy_eV_per_atom": -1.156, "structure_is_from": "Alexandria"}], "energy_above_that_mixture_meV_per_atom": -4}, "notes_on_the_results": {"notes": ["The relaxed crystal is itself among the listed phases, one from Alexandria.", "No lower state came from starting with parallel spins."]}, "run_times": {"relaxation_and_ground_state": ["The learned potential PET-MAD, first guess at the structure, which DFT may not use (8 atoms): 17 s on 4 vCPUs (Intel Xeon).", "Our DFT code, r²SCAN single point, 5 runs (8 atoms): from 10 s (294 k-points, light settings) to 19 s (648 k-points) on 4 vCPUs (AMD EPYC), summing to 72 s.", "Our DFT code, r²SCAN relaxation (8 atoms, 294 k-points, 4 steps): 21 s on 4 vCPUs (AMD EPYC).", "Our DFT code, r²SCAN relaxation (8 atoms, 648 k-points, 4 steps): 9 s on 16 vCPUs (AMD EPYC).", "Our DFT code, r²SCAN single point with band energies (8 atoms, 384 k-points, bands at 178 k-points): 23 s on 4 vCPUs (AMD EPYC).", "Our DFT code, r²SCAN single point with density of states (8 atoms, 144 k-points, 1,152-point k-mesh for the density of states): 16 s on 4 vCPUs (AMD EPYC).", "Our DFT code, r²SCAN+SOC single point with density of states (8 atoms, 144 k-points, 1,152-point k-mesh for the density of states): 21 s on 16 vCPUs (AMD EPYC).", "Together these used 18 vCPU-minutes."]}}